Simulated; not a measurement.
{"material": "amorphous Hf₆₉Zr₁₆Mg₁₅ oxide", "family": "amorphous high-κ oxides", "design": {"base": "Hf", "second": "Zr", "second_percent": 16, "third": "Mg", "third_percent": 15, "fourth": null, "fourth_percent": 0, "nitrogen": 0}, "nominal_atomic_percent": {"Hf": 24.21, "Mg": 5.26, "O": 64.91, "Zr": 5.61}, "method": "One cell of this glass, which learned potentials quenched from the melt and DFT then relaxed. One cell's values scatter about the glass's. Springs kept the hot anions from pairing. So fast a quench leaves more disorder than a real glass has, and the composition may really crystallise or unmix. VASP then calculated the cells in r²SCAN+rVV10 at one k-point, without spin. A cell counts as relaxed if no force is over 0.15 eV/Å. A learned potential proposes how the ions follow a strain or a field, and directions in which it slides are pinned. That can leave one cell's modulus a fifth too high. The moduli are Voigt's averages, an upper bound. Neighbours are counted within 1.32 times the cation's usual distance to its three nearest anions, and their means are over the cations. The mean bond length averages each kind of bond's median. The formation energy is from the elements' crystals and molecules, whose runs had their own cutoff and k-meshes, with no correction. The electrons' responses are plain r²SCAN's. The spectrum is of independent electrons on a finer mesh, with the empty bands raised by HSE06's shift. Tauc's line is fitted where α is 30,000 to 200,000 per cm, and no gap is given where it ends well below the cells' lowest transitions. The index is at 633 nm, from ε∞ in a finite field, with that spectrum's dispersion.", "check_against_measurements": {"summary": "Against measurements on dense films and bulk glasses of oxides and oxynitrides, this method's mean error, and its root-mean-square error in a change, were: density 1% low and 5% (45 cases); Young's modulus 18% low and 21% (29 cases); index 1% high and 3% (34 cases); dielectric constant κ 3% low and 37% (76 cases); Tauc gap 13% low and 23% (31 cases, and 1 with no value). Over amorphous materials of all sorts, they were 1% high and 2% for 50 bond lengths, and 1% high and 13% for 53 coordination numbers. No formation energy or thermal conductivity was compared.", "properties": {"density": {"bar": "met", "least_change_taken_as_resolved": "12%"}, "Young's modulus": {"bar": "missed, with an error in a change of 21% (23% among films), against a bar of 11% and 64% for predicting no change", "least_change_taken_as_resolved": "26%"}, "refractive index": {"bar": "missed, with an error in a change of 4.1% among films, against a bar of 3.5% and 19% for predicting no change", "least_change_taken_as_resolved": "7%"}, "dielectric constant κ": {"bar": "missed, with an error in a change of 37% (45% among films), against a bar of 15% and 90% for predicting no change", "least_change_taken_as_resolved": "57%"}, "Tauc gap": {"bar": "missed, with an error in a change of 23%, against a bar of 9% and 39% for predicting no change", "least_change_taken_as_resolved": "26%"}, "mean bond length": {"bar": "missed, with an error in a change of 2.7% among films, against a bar of 2% and 22% for predicting no change", "least_change_taken_as_resolved": "4%"}, "mean coordination number": {"bar": "missed, with an error in a change of 13% (15% among films), against a bar of 10% and 69% for predicting no change", "least_change_taken_as_resolved": "17%"}}}, "atoms_in_the_cell": {"Hf": 24, "Mg": 5, "O": 65, "Zr": 6}, "density_g_per_cm3": 8.429, "youngs_modulus_gpa": 159.157, "mean_coordination": 6.486, "mean_bond_length_angstrom": 2.109, "formation_energy_ev_per_atom": -3.645, "static_dielectric_constant": 19.499, "refractive_index": 2.105, "tauc_gap_ev": 5.3, "bulk_modulus_gpa": 164.919, "shear_modulus_gpa": 59.424, "electronic_dielectric_constant": 4.299, "hse06_gap_between_levels_at_gamma_ev": 5.359, "failures": [], "structure_from_the_learned_potential": {"cubic_cell_side_angstrom": 10.629, "positions_angstrom": {"Hf": [[7.916, 4.49, 4.095], [9.332, 9.416, 2.816], [8.174, 5.038, 7.211], [6.696, 6.79, 2.207], [6.933, 9.509, 0.316], [2.952, 6.17, 3.452], [3.193, 9.301, 5.266], [1.383, 8.786, 0.921], [3.941, 1.476, 7.086], [6.768, 1.534, 2.674], [1.651, 9.042, 8.131], [0.222, 6.148, 9.162], [8.315, 4.129, 0.406], [9.664, 0.658, 10.206], [2.516, 0.941, 10.203], [0.044, 7.114, 5.519], [8.319, 8.396, 7.995], [0.303, 3.905, 5.251], [4.307, 9.388, 2.265], [3.581, 3.949, 9.144], [2.999, 2.045, 3.408], [10.352, 1.702, 2.606], [3.081, 6.156, 6.869], [10.208, 0.27, 6.196]], "Mg": [[10.161, 6.104, 2.261], [7.269, 2.262, 6.088], [4.756, 4.05, 5.21], [6.032, 7.034, 5.643], [5.084, 9.336, 8.144]], "O": [[6.425, 5.475, 0.655], [9.76, 8.495, 4.531], [4.759, 6.055, 2.543], [3.954, 6.071, 8.856], [9.926, 3.088, 1.214], [4.273, 6.131, 5.262], [5.783, 0.005, 1.624], [8.96, 6.776, 6.579], [6.709, 4.22, 5.89], [10.036, 1.064, 8.134], [1.174, 7.035, 7.414], [7.113, 6.439, 4.144], [10.244, 5.328, 0.301], [1.693, 10.178, 6.355], [6.678, 2.88, 0.961], [8.369, 2.273, 9.751], [3.582, 2.242, 5.35], [6.218, 3.785, 3.382], [5.551, 4.027, 9.329], [1.399, 5.397, 2.335], [6.504, 8.127, 9.324], [6.179, 1.428, 4.646], [0.601, 2.184, 6.274], [1.457, 7.62, 9.897], [1.641, 5.34, 5.52], [0.075, 10.524, 1.515], [6.031, 0.049, 9.479], [10.286, 4.617, 7.663], [8.309, 0.47, 1.237], [2.81, 7.914, 2.173], [8.338, 5.299, 2.174], [7.923, 4.824, 9.181], [1.864, 2.063, 1.628], [3.257, 10.39, 8.622], [6.532, 6.243, 7.431], [8.185, 0.441, 6.217], [4.641, 2.083, 2.352], [9.955, 5.547, 4.314], [5.515, 8.179, 1.168], [8.948, 3.599, 5.765], [3.68, 4.216, 7.114], [2.452, 2.248, 8.3], [6.716, 8.706, 6.67], [3.483, 4.106, 3.46], [5.006, 8.795, 4.202], [2.043, 7.694, 4.776], [0.934, 10.09, 9.774], [7.548, 10.174, 3.531], [5.811, 2.008, 7.526], [3.303, 4.307, 0.582], [3.501, 8.208, 7.174], [2.988, 10.138, 0.891], [4.658, 10.387, 6.332], [10.196, 0.37, 4.116], [8.016, 8.256, 1.668], [9.163, 7.083, 9.154], [0.723, 2.024, 10.116], [1.515, 4.455, 9.406], [4.196, 2.05, 10.028], [8.6, 9.724, 9.566], [0.931, 2.851, 3.73], [8.545, 2.527, 3.312], [10.204, 9.108, 7.277], [3.081, 10.578, 3.671], [10.6, 7.967, 2.009]], "Zr": [[4.961, 4.085, 1.781], [6.571, 10.164, 5.225], [5.94, 6.092, 9.316], [1.257, 3.991, 0.869], [0.473, 2.779, 8.231], [6.274, 2.02, 9.57]]}}, "structure_relaxed_by_dft": {"cubic_cell_side_angstrom": 10.569, "positions_angstrom": {"Hf": [[7.848, 4.51, 4.071], [9.342, 9.367, 2.894], [8.028, 5.038, 7.217], [6.678, 6.775, 2.145], [6.976, 9.364, 0.29], [3.053, 6.16, 3.295], [3.139, 9.235, 5.2], [1.388, 8.77, 0.97], [3.969, 1.554, 7.226], [6.819, 1.587, 2.633], [1.667, 9.007, 8.149], [0.162, 6.12, 9.051], [8.325, 4.315, 0.335], [9.523, 0.484, 10.105], [2.532, 1.121, 10.224], [0.048, 7.083, 5.536], [8.212, 8.215, 7.933], [0.251, 3.798, 5.289], [4.343, 9.481, 2.213], [3.423, 4.019, 9.11], [2.879, 2.005, 3.475], [10.241, 1.645, 2.503], [3.081, 6.081, 6.738], [10.114, 0.092, 6.105]], "Mg": [[10.158, 6.02, 2.299], [7.327, 2.276, 5.898], [4.735, 3.932, 5.123], [5.976, 7.02, 5.558], [4.96, 9.183, 7.862]], "O": [[7.011, 5.968, 0.318], [9.804, 8.686, 4.759], [4.766, 5.89, 2.223], [3.758, 6.087, 8.721], [9.835, 3.341, 1.467], [4.272, 6.005, 5.112], [5.894, 0.039, 1.473], [8.812, 6.735, 6.404], [6.606, 4.295, 5.789], [9.893, 0.802, 8.125], [1.18, 6.979, 7.374], [7.058, 6.47, 4.081], [10.128, 5.425, 0.279], [1.609, 9.999, 6.324], [6.751, 2.951, 0.866], [8.827, 2.622, 9.603], [3.446, 2.201, 5.406], [6.179, 3.751, 3.225], [4.987, 4.521, 10.257], [1.524, 5.396, 2.179], [6.261, 8.338, 9.188], [6.085, 1.483, 4.563], [0.373, 2.067, 6.313], [1.3, 7.642, 9.852], [1.623, 5.107, 5.735], [0.061, 10.293, 1.475], [7.258, 0.496, 9.664], [10.103, 4.558, 7.729], [8.526, 0.75, 1.472], [2.89, 7.932, 2.168], [8.279, 5.299, 2.208], [7.178, 4.325, 8.942], [1.654, 1.775, 1.784], [3.33, 10.349, 8.57], [6.401, 6.343, 7.417], [8.143, 0.44, 6.098], [4.549, 1.908, 2.324], [9.973, 5.526, 4.295], [5.473, 8.154, 1.137], [8.831, 3.67, 5.814], [3.907, 4.079, 7.146], [2.258, 2.255, 8.329], [6.669, 8.706, 6.607], [3.452, 4.035, 3.359], [4.966, 8.741, 4.158], [2.074, 7.493, 4.757], [1.037, 10.14, 9.739], [7.505, 10.145, 3.511], [5.999, 1.963, 7.36], [3.007, 3.22, 0.445], [3.487, 8.125, 7.04], [3.033, 10.105, 0.821], [4.56, 10.393, 6.258], [10.205, 0.414, 4.058], [7.992, 8.299, 1.728], [8.745, 6.516, 8.855], [0.606, 1.98, 10.207], [1.463, 4.554, 9.431], [4.457, 2.019, 9.375], [8.808, 9.153, 9.752], [0.911, 2.868, 3.74], [8.48, 2.555, 3.486], [10.095, 8.89, 7.362], [3.01, 10.483, 3.626], [0.063, 7.883, 2.217]], "Zr": [[4.829, 3.845, 1.671], [6.478, 10.175, 5.177], [5.78, 6.186, 9.295], [1.115, 3.893, 0.885], [0.153, 2.646, 8.304], [6.532, 2.279, 9.314]]}}, "run_times": ["melt and quench on the learned potential PET-MAD-S 1.6 (with VASP's single points, to correct its pressure), 6 runs (97 to 100 atoms): 6,415 to 7,877 s each on 4 vCPUs (AMD EPYC).", "r²SCAN+rVV10 relaxation in VASP, 6 runs (97 to 100 atoms): 272 to 3,573 s each on 16 vCPUs (AMD EPYC, Intel Xeon).", "r²SCAN response to a field in VASP, 4 runs (97 to 100 atoms): 842 to 1,809 s each on 16 vCPUs (AMD EPYC, Intel Xeon).", "r²SCAN+rVV10 force constants in VASP, 4 runs (97 to 100 atoms): 671 to 1,144 s each on 16 vCPUs (AMD EPYC).", "r²SCAN+rVV10 elastic constants in VASP, 6 runs (97 to 100 atoms): 852 to 1,082 s each on 16 vCPUs (AMD EPYC, Intel Xeon).", "HSE06 levels in VASP, 4 runs (97 to 100 atoms): 255 to 316 s each on 16 vCPUs (AMD EPYC, Intel Xeon).", "r²SCAN optical spectrum in VASP, 4 runs (97 to 100 atoms): 620 to 2,055 s each on 16 vCPUs (AMD EPYC, Intel Xeon)."]}